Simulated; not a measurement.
{"formula": "NaBrO3", "space_group": "P2_13", "property": "relaxed structure and ground state", "method": {"name": "rev-vdW-DF2", "program": "VASP 6.6.1", "in_general": "The crystal is relaxed with density functional theory in VASP, a plane-wave PAW code, using rev-vdW-DF2, a nonlocal van der Waals functional, with spin. DFT starts from a learned potential's guess (PET-MAD or PET-OMat) where that lies near the starting structure, and from the starting structure too where the guess goes far. A few collinear magnetic orders are tried wherever a moment survives, and the relaxation keeps the starting symmetry unless such an order lowers it. All this is at 0 K, for perfectly ordered crystals, without zero-point energy, spin–orbit coupling or a Hubbard U. VASP gives the energies, forces and stresses, and our own optimiser moves the atoms and the cell, with the stress corrected for the finite cutoff."}, "values": {"volume_Å3_per_atom": 15.0, "density_g_per_cm3": 3.34, "formation_energy_eV_per_atom": -0.654, "band_gap_eV": 4.4, "least_direct_gap_eV": 4.4, "magnetic_order": "none"}, "structure": {"cell": {"a": 6.694}, "sites": [["Na", "4a", 0.0771, 0.0771, 0.0771], ["Br", "4a", 0.4038, 0.4038, 0.4038], ["O", "12b", 0.0081, 0.2166, 0.4002]], "relaxed_in": "rev-vdW-DF2", "starting_structure": "a measured one from the Crystallography Open Database", "before_relaxation": {"space_group": "P2_13", "cell": {"a": 6.707}, "sites": [["Na", "4a", 0.0775, 0.0775, 0.0775], ["Br", "4a", 0.4067, 0.4067, 0.4067], ["O", "12b", 0.0085, 0.2118, 0.4036]]}}, "measured": ["Measured at an unlisted temperature: a = 6.707 Å (Abrahams and Bernstein, Acta Crystallographica B 33, 3601, 1977; COD 2106225). The relaxed volume is 0.6% smaller. In the measured cell, the relaxed fractional coordinates put every atom within 0.04 Å of its measured place."], "notes_on_the_results": {"notes": ["Relaxed NaBrO₃: space group P2_13, 20 atoms in the primitive cell, 15.00 Å³ per atom, 3.34 g/cm³", "Neighbours: Na has 6 O (3 at 2.40 and 3 at 2.48 Å) [NaO₆ octahedron, angles 81 to 106°]. Br has 3 O at 1.69 Å [BrO₃ trigonal pyramid]. O has 1 Br at 1.69 Å and 2 Na at 2.40 and 2.48 Å.", "Formation energy: −0.654 eV per atom, from bcc Na (space group Im-3m), solid Br₂ (space group Cmce) and O₂ molecules.", "Magnetism: no moments survive from a start with parallel spins.", "Band gap (rev-vdW-DF2): 4.40 eV, direct, at a point near k = (0.4, 0, 0). The valence bands are as high at a point near k = (0.37, 0.03, 0.23), to within 0.01 eV. Here k is in the reciprocal axes of the conventional cell."]}, "run_times": {"this_calculation": ["VASP, rev-vdW-DF2 single point, 2 runs (20 atoms): 33 s (5×5×5 k-mesh) and 42 s (3×3×3 k-mesh, spin-polarised, light settings) on 32 vCPUs.", "The learned potential PET-OMat, finite-difference Hessian to precondition DFT's relaxation (20 atoms): 10 s on 4 vCPUs (AMD EPYC).", "VASP, rev-vdW-DF2 relaxation (20 atoms, 3×3×3 k-mesh, 4 steps): 82 s on 32 vCPUs (AMD EPYC).", "VASP, rev-vdW-DF2 single point with band energies (20 atoms, 32 k-points, bands at 60 k-points): 64 s on 32 vCPUs (AMD EPYC).", "Together these used 2.0 vCPU-hours."]}}